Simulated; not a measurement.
{"formula": "Fe4Al2C", "space_group": "I4_1/amd", "property": "optical response and colour of a metal", "method": {"name": "r²SCAN", "program": "dft", "known_error": "In our tests on 21 metals, its reflectance near 633 nm missed the measured one by 4 percentage points in the median, but by 19 to 28 in copper, TiN and AuAl₂, and in an earlier test by 38 in VN."}, "notes": ["The spectrum is that of independent particles, without local fields or spin–orbit coupling. The free electrons' damping isn't calculated, but taken as 0.1 eV. The transitions between bands are smeared by 0.1 eV, and their lifetimes, which would smooth peaks and dips, are left out.", "A reflectance is a flat surface's at normal incidence, and the colour is that of its mirror reflection in daylight. They and ε are means over polarisations. The film is free-standing and has that mean ε, and the sunlight is AM1.5G. The sphere is far smaller than the wavelength, and a value for a range is a mean over photon energy.", "These are the figures of the magnetic order that is given, and can change much with that order. The plasma energy and colour can be far off if the moments are false. Its magnetic order, with its orbitals, has less symmetry than the structure, and so adds to any difference between polarisations. Domains, or warmth, would average that part out.", "The lowest plasmon is taken as the first energy at which ε₁ rises through zero with an ε₂ under 2, or under 5 if that zero is sharp. The strongest peak of energy loss can lie far higher. Over 8 eV ε₁ often grazes zero, so the plasmon can be many eV wide, and another zero could have counted. Its energy hasn't been tested against measurement.", "The remaining notes are on the crystal's structure and ground state.", "r²SCAN puts the magnetic metals Cr, Fe and Co too low in energy beside many of their compounds, so one that has been made can seem unstable, most of all where that element is among its competing phases.", "r²SCAN can give a metal moments that are too large, or that the real one lacks, and can choose the wrong order."], "caution": "The crystal's structure or ground state is in some doubt; see the notes after the results.", "structure": {"origin_choice": 2, "cell": {"a": 3.831, "c": 21.593}, "sites": [["Fe", "8e", 0, 0.25, 0.1238], ["Fe", "8e", 0, 0.25, 0.7852], ["Al", "8e", 0, 0.25, 0.2947], ["C", "4a", 0, 0.75, 0.125]], "relaxed_in": "r²SCAN", "starting_structure": "a calculated one, made by putting other elements into a structure from the Materials Project or the Crystallography Open Database and relaxing it with the learned potential PET-OMat"}, "values": {"unscreened_plasma_energy_of_free_electrons_eV": 2.03, "polarisation_of_plasmon_and_onset": "across c", "lowest_plasmon_eV": 17.53, "interband_onset_eV": null, "reflectance_percent": {"450 nm": 45, "550 nm": 47, "633 nm": 48, "650 nm": 48}, "permittivity_at_633_nm": {"ε1": 5.3, "ε2": 18}, "interband_ε2": {"0.5 eV": 56, "0.75 eV": 34, "1 eV": 31, "1.25 eV": 24, "1.5 eV": 23, "2 eV": 18, "3 eV": 14, "5 eV": 10}, "colour_CIELAB": {"L*": 74, "a*": 2, "b*": 2, "C*": 2}, "sunlight_absorbed_by_an_opaque_piece_percent": 49, "daylight_through_a_10_nm_film_percent": 27, "width_of_hyperbolic_range_eV": null, "absorption_of_a_small_sphere_in_water_um2_per_um3": {"400 to 700 nm": 14, "700 to 1350 nm": 5.2}, "mean_interband_ε2_from_800_to_2500_nm": 31}, "ground_state": {"method": "r²SCAN", "program": "dft", "energy_above_hull_meV_per_atom": 123, "magnetic_order": "ferrimagnetic", "kind_of_order_is_decided_in_this_method": false}, "notes_on_the_results": {"notes": ["The free electrons' plasma energy is 2.03 eV (2.4 across c and 1.0 along c). The plasmon is given for light polarised across c, where the crystal conducts best. That polarisation's ε₁ first rises through zero at 0.35 eV, but with an ε₂ of 73 that is too damped to count as a plasmon. The lowest zero that is sharp, or has little loss, is the plasmon at 17.53 eV.", "For light polarised across c, the ε₂ of the transitions between bands is already over 1 at 0.3 eV, the lowest energy that is looked at, so no onset is given. A clear window, in which it stays under 1 just above the plasmon, is looked for only where the plasmon lies under 5 eV.", "At 633 nm, depending on the polarisation, it reflects 47% across c and 51% along c, a contrast of 5 points by the unrounded values.", "The absorption of a small sphere of it in water has no strong, clear peak between 0.5 and 5 eV, but rises to 44 μm² per μm³ by 5 eV. The sphere's plasmon needs ε₁ near −3.5 and a small ε₂.", "From 5.47 eV to 6.50 eV, ε₁ is negative for one polarisation and positive for another, and that is the widest of several such stretches. But to count as hyperbolic it has to be larger in size than ε₂ in both, and no such range is 0.05 eV wide. Within that stretch it comes nearest at 6.22 eV, where ε is −0.42 + 8.8i across c and 0.71 + 9.7i along c.", "The order of its spins splits polarisations that the structure makes alike, so its contrast between polarisations and any hyperbolic range may owe something to that order, and aren't given as values.", "The remaining notes are on the crystal's structure and ground state.", "The magnetic order is undecided, since the lowest states are too close to rank with confidence.", "In its magnetic order, a distortion strains the crystal by up to 0.5% and shifts atoms by up to 0.04 Å, which is averaged out in the structure that is given."]}, "run_times": {"this_property": ["r²SCAN single point with independent-particle optics (14 atoms, 640 k-points, 320-point k-mesh for the optics, 170 bands, k·p interpolation between the k-points, spin-polarised): 2.1 min on 16 vCPUs (AMD EPYC)."]}}